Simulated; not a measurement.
{"formula": "C6H14S2Te", "space_group": "P-1", "property": "effective masses", "method": {"name": "r²SCAN+rVV10 without spin–orbit coupling or phonons, as the bare bands' conductivity masses, averaged over each edge's carriers at 300 K", "program": "The DFT code and BoltzTraP2 26.3.1"}, "notes": ["A carrier's mass is the harmonic mean over directions.", "The distance to the next band is the least at one k-point, among the states within 0.1 eV of the edge.", "Spin–orbit coupling on its heavy atoms can change the masses markedly.", "Coordinates of k are in the reciprocal axes of the conventional cell.", "The remaining notes are on the crystal's structure and ground state.", "In a crystal of molecules, the gap in r²SCAN+rVV10 was typically 35 to 45% narrower than by G₀W₀ in our tests."], "caution": "Some of these results are doubtful; see the notes after them.", "structure": {"cell": {"a": 8.387, "b": 8.541, "c": 8.639, "alpha": 85.19, "beta": 65.39, "gamma": 60.73}, "sites": [["C", "2i", 0.0663, 0.2156, 0.0233], ["C", "2i", 0.1516, 0.7537, 0.4972], ["C", "2i", 0.1976, 0.0477, 0.732], ["C", "2i", 0.2087, 0.1762, 0.8339], ["C", "2i", 0.2467, 0.5821, 0.3764], ["C", "2i", 0.2547, 0.4229, 0.4729], ["H", "2i", -0.0081, 0.7976, 0.5796], ["H", "2i", 0.0891, 0.7212, 0.9625], ["H", "2i", 0.0414, 0.1042, 0.75], ["H", "2i", 0.0742, 0.3088, 0.0953], ["H", "2i", 0.1001, 0.091, 0.0805], ["H", "2i", 0.1025, 0.4622, 0.5724], ["H", "2i", 0.1592, 0.8638, 0.4268], ["H", "2i", 0.1654, 0.6043, 0.2978], ["H", "2i", 0.1747, 0.3032, 0.7806], ["H", "2i", 0.2429, 0.9164, 0.7783], ["H", "2i", 0.2287, 0.729, 0.5796], ["H", "2i", 0.2948, 0.0246, 0.5943], ["H", "2i", 0.3082, 0.3027, 0.3881], ["H", "2i", 0.3539, 0.3875, 0.5367], ["Te", "2i", 0.4991, 0.7405, 0.0399], ["S", "2i", 0.4791, 0.0671, 0.7889], ["S", "2i", 0.4883, 0.4915, 0.7768]], "relaxed_in": "r²SCAN+rVV10", "starting_structure": "a measured one from the Crystallography Open Database"}, "values": {"electron_mass_mₑ": 1.3, "electron_masses_by_direction_mₑ": {"at 2° from b": 0.54, "at 6° from c": 3.6, "at 5° from the normal to the bc plane": 9.0}, "electron_density_of_states_mass_mₑ": 2.2, "effective_density_of_conduction_states_at_300_K_per_cm3": 8.1e+19, "conduction_bottom_at": "zone-boundary point k = (0, 0, 0.5)", "distance_to_the_next_conduction_band_eV": 0.5, "hole_mass_mₑ": 8.4, "hole_masses_by_direction_mₑ": {"at 18° from a": 5.1, "at 15° from [10−1]": 7.3, "at 5° from the normal to the ac plane": 44}, "hole_density_of_states_mass_mₑ": 7.6, "effective_density_of_valence_states_at_300_K_per_cm3": 5.3e+20, "valence_top_at": "zone-boundary point k = (0.5, 0.5, 0)", "distance_to_the_next_valence_band_eV": 0.02}, "ground_state": {"method": "r²SCAN+rVV10", "program": "dft", "energy_above_hull_meV_per_atom": 37, "magnetic_order": "none"}, "notes_on_the_results": {"notes": ["The remaining notes are on the crystal's structure and ground state.", "Its volume ends 6% smaller than in the measured structure from which it began. The calculation leaves out thermal and zero-point expansion."], "on_the_method": {"known_error": "We have no test on crystals of molecules or on bands as narrow as its holes', whose masses depend strongly on the functional, and whose real carriers often hop as small polarons."}}, "run_times": {"this_property": ["r²SCAN+rVV10 single point with band energies, 6 runs (46 atoms, 3×3×3 k-mesh): from 6 s (bands at 1 k-point) to 30 s (bands at 320 k-points) on 16 vCPUs, summing to 2.3 min.", "BoltzTraP2, band interpolation and Boltzmann transport (46 atoms, 5 bands, 591 irreducible k-points): 6 s on 4 vCPUs (Intel Xeon).", "Together these used 37 vCPU-minutes."]}}